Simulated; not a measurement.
{"formula": "C20H15BrO3S", "space_group": "P2_1", "property": "relaxed structure and formation energy", "method": {"name": "r²SCAN+rVV10", "program": "dft", "known_error": "On molecular and organic crystals with hydrogen in our tests, none with a Hubbard U, it put 14 formation energies 0.1 eV per atom below their measured enthalpies, and made volumes 5% too small, on average. Its competing phases and elements may have used any of our builds. Put on one zero, their energies agreed within 0.13 meV per atom in nine of ten, but about one magnetic run in fifty ended in another state."}, "notes": ["The hull is built from a list of measured and predicted phases of these elements, in the same method. Most of those were relaxed by a learned potential and then loosely by DFT, which in a few left the potential's cell as it was.", "The formation energy leaves out zero-point energy, which matters with so much hydrogen.", "The cohesive energy is relative to free atoms, and not to free molecules.", "An organic compound can lie far above the hull and still keep, since its bonds change only over high barriers.", "The groups are judged by their atoms' distances, and leave out bonds to metals.", "A label such as C1 counts that element's sites, in the structure's order.", "The formation energy is relative to graphite, H₂ molecules, O₂ molecules, orthorhombic S₈ and solid Br₂.", "Our list of phases has no other structure of this formula, so none was compared.", "In a crystal of molecules, the gap in r²SCAN+rVV10 was typically 35 to 45% narrower than by G₀W₀ in our tests."], "structure": {"cell": {"a": 8.772, "b": 7.337, "c": 13.533, "beta": 108.77}, "sites": [["C", "2a", 0.0066, 0, 0.3606], ["C", "2a", 0.0303, 0.9748, 0.2573], ["C", "2a", 0.0986, 0.4709, 0.8292], ["C", "2a", 0.1108, 0.4396, 0.9401], ["C", "2a", 0.162, 0.937, 0.0698], ["C", "2a", 0.1757, 0.5326, 0.5462], ["C", "2a", 0.1867, 0.944, 0.8877], ["C", "2a", 0.177, 0.6089, 0.2672], ["C", "2a", 0.2058, 0.9522, 0.2665], ["C", "2a", 0.2405, 0.9775, 0.9952], ["C", "2a", 0.2376, 0.4366, 0.3001], ["C", "2a", 0.2451, 0.9916, 0.1688], ["C", "2a", 0.2691, 0.763, 0.3058], ["C", "2a", 0.2807, 0.0032, 0.8295], ["C", "2a", 0.3895, 0.0652, 0.0419], ["C", "2a", 0.3908, 0.4171, 0.3719], ["C", "2a", 0.4226, 0.7429, 0.3777], ["C", "2a", 0.4296, 0.0896, 0.8754], ["C", "2a", 0.4844, 0.1203, 0.9823], ["C", "2a", 0.4835, 0.5707, 0.411], ["H", "2a", 0.0573, 0.6248, 0.2118], ["H", "2a", 0.0734, 0.8746, 0.8522], ["H", "2a", 0.1019, 0.6438, 0.5027], ["H", "2a", 0.1283, 0.5702, 0.9821], ["H", "2a", 0.1492, 0.4073, 0.5004], ["H", "2a", 0.1639, 0.3177, 0.27], ["H", "2a", 0.2149, 0.4933, 0.8186], ["H", "2a", 0.2171, 0.3561, 0.9769], ["H", "2a", 0.2722, 0.0476, 0.3272], ["H", "2a", 0.3025, 0.567, 0.5664], ["H", "2a", 0.3963, 0.0561, 0.5337], ["H", "2a", 0.402, 0.6892, 0.9818], ["H", "2a", 0.4389, 0.283, 0.3982], ["H", "2a", 0.495, 0.8627, 0.4079], ["H", "2a", 0.5005, 0.133, 0.8272], ["O", "2a", 0.0197, 0.8444, 0.0417], ["O", "2a", 0.1183, 0.014, 0.4418], ["O", "2a", 0.1474, 0.5052, 0.6441], ["S", "2a", 0.4256, 0.0971, 0.1745], ["Br", "2a", 0.202, 0.9768, 0.6825]], "relaxed_in": "r²SCAN+rVV10", "before_relaxation": {"source": "a measured one from the Crystallography Open Database", "space_group": "P2_1", "cell": {"a": 8.811, "b": 7.488, "c": 13.687, "beta": 107.94}, "sites": [["C", "2a", 0.0124, 0, 0.3598], ["C", "2a", 0.035, 0.9748, 0.2562], ["C", "2a", 0.0922, 0.4711, 0.827], ["C", "2a", 0.1055, 0.4426, 0.9376], ["C", "2a", 0.1645, 0.9381, 0.0688], ["C", "2a", 0.1694, 0.5257, 0.5456], ["C", "2a", 0.186, 0.9461, 0.8869], ["C", "2a", 0.1867, 0.6137, 0.2627], ["C", "2a", 0.2096, 0.9521, 0.2634], ["C", "2a", 0.2402, 0.9783, 0.9924], ["C", "2a", 0.2465, 0.4467, 0.296], ["C", "2a", 0.2469, 0.99, 0.1644], ["C", "2a", 0.2723, 0.7672, 0.3024], ["C", "2a", 0.2786, 0.0031, 0.8278], ["C", "2a", 0.3864, 0.0665, 0.0358], ["C", "2a", 0.3949, 0.4287, 0.369], ["C", "2a", 0.4199, 0.7481, 0.3758], ["C", "2a", 0.4249, 0.0895, 0.8705], ["C", "2a", 0.4798, 0.1206, 0.9748], ["C", "2a", 0.4808, 0.5792, 0.4089], ["H", "2a", 0.0855, 0.6241, 0.2119], ["H", "2a", 0.0877, 0.8863, 0.8564], ["H", "2a", 0.1011, 0.6218, 0.5074], ["H", "2a", 0.1133, 0.5608, 0.9711], ["H", "2a", 0.1456, 0.4149, 0.5056], ["H", "2a", 0.1857, 0.3433, 0.2688], ["H", "2a", 0.191, 0.4898, 0.8142], ["H", "2a", 0.2063, 0.3781, 0.9708], ["H", "2a", 0.2715, 0.0403, 0.3153], ["H", "2a", 0.2816, 0.5576, 0.5578], ["H", "2a", 0.4177, 0.0681, 0.5407], ["H", "2a", 0.4205, 0.6779, 0.9951], ["H", "2a", 0.4366, 0.3136, 0.3913], ["H", "2a", 0.4804, 0.8513, 0.4039], ["H", "2a", 0.4862, 0.1266, 0.8278], ["O", "2a", 0.0229, 0.8453, 0.043], ["O", "2a", 0.1214, 0.0189, 0.4373], ["O", "2a", 0.1398, 0.5, 0.643], ["S", "2a", 0.4248, 0.0963, 0.1674], ["Br", "2a", 0.2016, 0.9732, 0.6835]]}}, "values": {"formation_energy_eV_per_atom": -0.096, "energy_above_hull_meV_per_atom": 237, "cohesive_energy_eV_per_atom": 5.15, "band_gap_eV": 3.07, "gap_is_direct": true, "least_direct_gap_eV": 3.07, "density_g_per_cm3": 1.67, "volume_Å3_per_atom": 10.31, "magnetic_order": "none", "covalent_groups_of_non_metals_per_formula_unit": {"C20H15BrO3S": 1}, "dimensions_of_bonding": 0, "is_polar": true, "nearest_neighbours_Å": {"C–H": 1.08, "C–O": 1.22, "C–C": 1.34, "C–S": 1.73, "C–Br": 1.89}, "neighbours": {"C1": "2 O at 1.22 and 1.33 Å (123° apart) and 1 C at 1.49 Å", "C2 and C13": "3 C at 1.34 to 1.53 Å", "C3, C7, C8, C11, C16, C17, C18, C19 and C20": "1 H at 1.08 to 1.09 Å and 2 C at 1.34 to 1.49 Å (C–C–C 118 to 131°)", "C4": "2 H at 1.09 and 1.10 Å (107° apart), 1 O at 1.43 Å and 1 C at 1.49 Å (O–C–C 117°)", "C5": "2 C at 1.36 and 1.43 Å and 1 O at 1.36 Å", "C6": "3 H at 1.09 Å and 1 O at 1.44 Å", "C9": "1 H at 1.09 Å and 3 C (1 at 1.50, 1 at 1.51 and 1 at 1.53 Å)", "C10": "3 C (1 at 1.40, 1 at 1.41 and 1 at 1.43 Å)", "C12 and C15": "2 C at 1.36 to 1.50 Å (121 to 127° apart) and 1 S at 1.73 to 1.74 Å", "C14": "2 C at 1.38 and 1.40 Å (122° apart) and 1 Br at 1.89 Å", "H1, H2, H3, H4, H5, H6, H7, H8, H9, H10, H11, H12, H13, H14 and H15": "1 C at 1.08 to 1.10 Å", "O1 and O3": "2 C at 1.33 to 1.44 Å (115 to 116° apart)", "O2": "1 C at 1.22 Å", "S": "2 C at 1.73 and 1.74 Å (92° apart)", "Br": "1 C at 1.89 Å"}, "lowest_mixture_of_other_formulas": [{"formula": "C", "share_of_atoms": 0.45}, {"formula": "(H3O)Br·2H2O", "space_group": "Cc", "share_of_atoms": 0.275, "formation_energy_eV_per_atom": -0.978, "structure_is_from": "the Materials Project"}, {"formula": "CH4", "space_group": "I-43m", "share_of_atoms": 0.25, "formation_energy_eV_per_atom": -0.258, "structure_is_from": "the Materials Project"}, {"formula": "S", "share_of_atoms": 0.025}], "energy_above_that_mixture_meV_per_atom": 237}, "measured": ["Measured at 113 K: a = 8.811 Å, b = 7.488 Å, c = 13.687 Å and β = 107.94° (Zhang et al., Chem. Commun., 2017; COD 7120618). The relaxed volume is 4.0% smaller. In the measured cell, the relaxed fractional coordinates put every atom but H within 0.13 Å of its measured place, and every H within 0.27 Å. A measured place of H is often rough, above all where it was found with X-rays, which hardly see H and put it too near the atom that it is bonded to."], "notes_on_the_results": {"notes": ["DFT reaches this structure both by itself and after a learned potential has taken the relaxation's first steps. No distortion of lower symmetry was looked for, except any that an order of spins or orbitals brings, so the crystal may be unstable against one.", "The strongest bonds, judged by their lengths, form separate C₂₀H₁₅O₃SBr groups, and the shortest contact between those is H–H at 2.19 Å. Between atoms other than H it is O–Br at 3.11 Å.", "No moments survive from a start with parallel spins.", "The band gap is direct, at the zone-boundary point k = (0, 0, 0.5). The conduction bands are as low at the zone-boundary point k = (0.5, 0.5, −0.5), to within 0.01 eV. Here k is in the reciprocal axes of the conventional cell."]}, "run_times": {"relaxation_and_ground_state": ["The learned potential PET-MAD, first guess at the structure, which DFT may not use (80 atoms): 70 s on 4 vCPUs (AMD EPYC).", "r²SCAN+rVV10 single point, 2 runs (80 atoms, 12 k-points, spin-polarised): 14 to 16 s each on 16 vCPUs (AMD EPYC).", "r²SCAN+rVV10 relaxation, 3 runs (80 atoms): from 29 s (12 k-points, 12 steps) to 78 s (12 k-points, 13 steps) on 16 vCPUs (Intel Xeon), summing to 2.7 min.", "r²SCAN+rVV10 single point with band energies, 2 runs (80 atoms, 12 k-points): 23 s (bands at 44 k-points) and 41 s (bands at 60 k-points) on 16 vCPUs (AMD EPYC).", "Together these used 73 vCPU-minutes."]}}